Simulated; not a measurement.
{"formula": "SrBiNbO6", "space_group": "P-31c", "property": "effective masses", "method": {"name": "r²SCAN without spin–orbit coupling or phonons, as the bare bands' conductivity masses, averaged over each edge's carriers at 300 K", "program": "The DFT code and BoltzTraP2 26.3.1", "known_error": "We have no test on bands as narrow as its holes', whose masses depend strongly on the functional, and whose real carriers often hop as small polarons, while in our tests the electrons' masses of 12 semiconductors were 8% off HSE06's."}, "notes": ["A carrier's mass is the harmonic mean over directions.", "The distance to the next band is the least at one k-point, among the states within 0.1 eV of the edge.", "Spin–orbit coupling on its heavy atoms can change the masses markedly.", "Values are capped at 50 mₑ. A heavier mass is only rough, and the interpolation's noise can make it far too light.", "Coordinates of k are in the reciprocal axes of the conventional cell.", "The remaining notes are on the crystal's structure and ground state.", "The gap in r²SCAN is typically 20 to 30% too narrow, by our tests."], "structure": {"cell": {"a": 5.479, "c": 10.586}, "sites": [["Sr", "2b", 0, 0, 0], ["Bi", "2c", "1/3", "2/3", 0.25], ["Nb", "2d", "2/3", "1/3", 0.25], ["O", "12i", 0.0139, 0.386, 0.6436]], "relaxed_in": "r²SCAN", "starting_structure": "a calculated one from the Alexandria database"}, "values": {"electron_mass_mₑ": 0.77, "electron_masses_by_direction_mₑ": {"in the ab plane": 0.52, "along c": "over 50"}, "electron_density_of_states_mass_mₑ": 1.7, "effective_density_of_conduction_states_at_300_K_per_cm3": 5.5e+19, "conduction_bottom_at": "Γ", "distance_to_the_next_conduction_band_eV": 0.0, "hole_mass_mₑ": 6.1, "hole_masses_by_direction_mₑ": {"in the ab plane": 7.4, "along c": 4.5}, "hole_density_of_states_mass_mₑ": 9.6, "effective_density_of_valence_states_at_300_K_per_cm3": 7.4e+20, "valence_top_at": "near k = (0.65, −0.31, 0.48)", "distance_to_the_next_valence_band_eV": 0.0}, "ground_state": {"method": "r²SCAN", "program": "dft", "energy_above_hull_meV_per_atom": 87, "magnetic_order": "none"}, "notes_on_the_results": {"notes": ["Electrons, whose edge lies at Γ: 0.52 mₑ in the ab plane and 73 along c, with a harmonic mean of 0.77. Their density-of-states mass, with all bands and valleys, is 1.69 mₑ. At the edge's own wavevector, the next band lies 0.03 eV higher. Among the states within 0.1 eV of the edge, that vertical distance falls to zero."]}, "run_times": {"this_property": ["r²SCAN single point with band energies, 2 runs (18 atoms, 48 k-points): 11 s (bands at 1 k-point) and 18 s (bands at 35 k-points) on 4 vCPUs (AMD EPYC).", "r²SCAN single point with band energies, 4 runs (18 atoms, 48 k-points): from 12 s (bands at 124 k-points) to 31 s (bands at 320 k-points) on 16 vCPUs (AMD EPYC), summing to 86 s.", "BoltzTraP2, band interpolation and Boltzmann transport (18 atoms, 10 bands, 310 irreducible k-points): 4 s on 4 vCPUs (AMD EPYC).", "Together these used 25 vCPU-minutes."]}}